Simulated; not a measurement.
{"material": "amorphous Sb₅₀Ge₁₃Te₂₀Se₁₇", "family": "selector and phase-change alloys", "design": {"base": "Sb", "second": "Ge", "second_percent": 13, "third": "Se", "third_percent": 17, "fourth": "Te", "fourth_percent": 20}, "nominal_atomic_percent": {"Ge": 13.0, "Sb": 50.0, "Se": 17.0, "Te": 20.0}, "method": "One cell of this glass, which learned potentials quenched from the melt and DFT then relaxed. One cell's values scatter about the glass's. The melts were cooled under a load, which was chosen to bring six trial glasses near their measured densities. So fast a quench leaves more disorder than a real glass has, and the composition may really crystallise or unmix. VASP then calculated the cells in r²SCAN+rVV10 at one k-point, without spin. A cell counts as relaxed if no force is over 0.15 eV/Å. A learned potential proposes how the ions follow a strain or a field, and directions in which it slides are pinned. That can leave one cell's modulus a fifth too high. The moduli are Voigt's averages, an upper bound. Neighbours are counted within 0.4 Å of the sum of their covalent radii but not across four-membered rings, and their means are over the atoms. The mean bond length averages each kind of bond's median. The formation energy is from the elements' crystals and molecules, whose runs had their own cutoff and k-meshes, with no correction. The electrons' responses are plain r²SCAN's. The spectrum is of independent electrons on a finer mesh, with the empty bands raised by HSE06's shift. Tauc's line is fitted where α is 100,000 to 400,000 per cm. The index is at 1550 nm, from that spectrum alone. The index leaves out the defects' absorption, below the Tauc gap or under 0.25 eV in r²SCAN. A nearly gapless cell's index can be a fifth from the others'.", "check_against_measurements": {"summary": "Against measurements on chalcogenide films and glasses, this method's mean error, and its root-mean-square error in a change, were: density 3% low and 4% (32 cases, and 1 with no value); Young's modulus 14% low and 20% (32 cases); index 7% high and 11% (18 cases); dielectric constant κ 4% high and 24% (8 cases, and 2 with no value); Tauc gap 22% low and 29% (27 cases). Over amorphous materials of all sorts, they were 1% high and 2% for 50 bond lengths, and 1% high and 13% for 53 coordination numbers. Between like materials the Tauc gap did no better than predicting no change. There were too few cases to judge dielectric constant κ. No formation energy or thermal conductivity was compared.", "properties": {"density": {"bar": "met", "least_change_taken_as_resolved": "10%"}, "Young's modulus": {"bar": "missed, with an error in a change of 20%, against a bar of 13% and 44% for predicting no change", "least_change_taken_as_resolved": "22%"}, "refractive index": {"bar": "missed, with an error in a change of 11%, against a bar of 3.5% and 22% for predicting no change", "least_change_taken_as_resolved": "13%"}, "mean bond length": {"bar": "missed, with an error in a change of 2.7% among films, against a bar of 2% and 22% for predicting no change", "least_change_taken_as_resolved": "4%"}, "mean coordination number": {"bar": "missed, with an error in a change of 13% (15% among films), against a bar of 10% and 69% for predicting no change", "least_change_taken_as_resolved": "17%"}}, "failed": {"Tauc gap, between like materials": "an error in a change of 29%, against a bar of 9% and 24% for predicting no change"}}, "atoms_in_the_cell": {"Ge": 13, "Sb": 50, "Se": 17, "Te": 20}, "density_g_per_cm3": 5.754, "youngs_modulus_gpa": 30.174, "mean_coordination": 2.88, "mean_bond_length_angstrom": 2.78, "formation_energy_ev_per_atom": 0.005, "bulk_modulus_gpa": 22.808, "shear_modulus_gpa": 11.791, "failures": [], "structure_from_the_learned_potential": {"cubic_cell_side_angstrom": 14.56, "positions_angstrom": {"Ge": [[6.039, 8.142, 12.266], [6.172, 3.31, 0.099], [1.49, 1.592, 10.944], [3.981, 13.103, 3.322], [6.411, 1.456, 4.761], [11.466, 3.909, 10.702], [5.89, 6.863, 4.206], [11.674, 3.814, 6.445], [13.274, 7.804, 6.295], [10.022, 14.178, 14.433], [13.622, 6.313, 2.163], [8.066, 4.95, 11.575], [12.725, 2.509, 1.938]], "Sb": [[7.242, 9.199, 1.431], [9.66, 10.527, 0.408], [8.892, 6.251, 6.551], [10.895, 0.018, 6.063], [8.579, 13.533, 2.052], [2.468, 8.664, 5.199], [14.315, 10.199, 2.162], [2.832, 12.934, 5.712], [1.529, 12.679, 9.651], [4.838, 3.728, 10.466], [2.994, 11.29, 12.207], [3.87, 4.325, 5.893], [3.218, 13.812, 13.662], [12.349, 11.266, 8.771], [2.247, 12.322, 1.444], [6.065, 11.438, 11.533], [0.433, 0.056, 5.131], [9.286, 12.219, 6.096], [13.679, 4.27, 13.645], [1.071, 4.787, 3.121], [4.382, 1.201, 3.012], [8.475, 2.794, 3.711], [0.959, 4.167, 11.379], [1.931, 7.033, 8.418], [6.283, 11.8, 3.565], [7.522, 10.309, 9.218], [7.012, 14.154, 11.922], [4.176, 8.425, 2.838], [13.221, 3.699, 8.703], [9.813, 8.465, 9.762], [7.731, 0.264, 9.213], [9.399, 6.092, 13.634], [3.391, 4.844, 12.766], [13.815, 12.882, 11.409], [6.829, 13.592, 5.762], [9.351, 12.477, 8.951], [0.565, 0.293, 13.072], [12.257, 8.436, 3.083], [10.495, 0.737, 3.312], [3.856, 10.658, 7.193], [0.601, 0.668, 8.512], [12.601, 12.677, 2.525], [3.263, 5.946, 1.56], [9.026, 3.311, 6.475], [5.99, 11.319, 14.508], [5.791, 2.572, 7.085], [3.637, 0.623, 7.496], [12.132, 1.994, 12.476], [14.519, 8.283, 11.936], [5.543, 13.138, 8.345]], "Se": [[3.734, 10.026, 14.466], [6.87, 2.938, 12.163], [3.804, 2.768, 14.302], [2.581, 1.948, 5.016], [1.014, 6.494, 5.398], [11.587, 6.066, 5.546], [11.587, 9.979, 10.931], [0.767, 10.546, 4.563], [12.195, 13.213, 14.456], [11.82, 4.847, 1.603], [10.223, 11.228, 2.889], [9.398, 13.225, 12.346], [3.866, 1.233, 10.691], [0.543, 2.998, 1.035], [0.535, 14.252, 2.495], [6.479, 6.409, 10.502], [9.299, 4.073, 9.708]], "Te": [[5.699, 6.54, 6.813], [11.781, 6.19, 11.919], [6.386, 6.768, 0.051], [2.661, 7.826, 11.128], [8.465, 7.163, 3.902], [5.305, 4.506, 3.08], [6.481, 0.672, 0.839], [12.43, 0.709, 9.273], [13.366, 2.728, 4.731], [10.975, 9.423, 7.113], [12.908, 12.612, 5.696], [0.602, 7.076, 0.009], [6.093, 9.927, 5.691], [11.649, 8.562, 0.306], [13.677, 6.785, 8.813], [0.537, 10.303, 8.504], [9.986, 2.265, 14.289], [8.711, 8.633, 12.494], [0.209, 10.848, 13.202], [2.439, 4.253, 8.458]]}}, "structure_relaxed_by_dft": {"cubic_cell_side_angstrom": 14.664, "positions_angstrom": {"Ge": [[6.096, 8.258, 12.426], [6.196, 3.381, 0.172], [1.518, 1.603, 11.004], [3.912, 13.297, 3.411], [6.473, 1.473, 4.837], [11.428, 3.897, 10.696], [5.957, 6.91, 4.276], [11.768, 3.936, 6.45], [13.416, 7.91, 6.364], [10.186, 14.185, 14.443], [13.736, 6.348, 2.168], [8.043, 5.003, 11.694], [12.747, 2.548, 1.876]], "Sb": [[7.29, 9.256, 1.429], [9.713, 10.521, 0.361], [8.905, 6.334, 6.582], [10.852, 14.521, 6.008], [8.634, 13.552, 1.876], [2.494, 8.723, 5.278], [14.442, 10.225, 2.178], [2.852, 13.082, 5.83], [1.555, 12.74, 9.733], [4.766, 3.851, 10.563], [3.085, 11.444, 12.325], [3.951, 4.295, 6.015], [3.286, 13.913, 13.832], [12.401, 11.387, 8.887], [2.193, 12.483, 1.503], [6.113, 11.884, 11.521], [0.429, 0.031, 5.159], [9.269, 12.103, 6.036], [13.726, 4.299, 13.688], [0.965, 4.737, 3.223], [4.358, 1.31, 3.118], [8.562, 2.806, 3.72], [0.895, 4.186, 11.447], [1.887, 7.128, 8.483], [6.173, 11.978, 3.606], [7.458, 10.292, 9.417], [7.498, 14.457, 11.902], [4.115, 8.373, 2.913], [13.234, 3.626, 8.718], [9.868, 8.517, 9.845], [8.081, 0.263, 9.129], [9.519, 6.098, 13.706], [3.292, 4.932, 12.859], [13.977, 12.974, 11.561], [6.88, 13.672, 5.78], [9.37, 12.389, 8.884], [0.639, 0.298, 13.196], [12.339, 8.492, 3.053], [10.493, 0.665, 3.267], [3.967, 10.9, 7.395], [0.647, 0.589, 8.543], [12.708, 12.684, 2.528], [3.269, 5.821, 1.737], [9.13, 3.389, 6.491], [6.065, 11.456, 14.608], [5.879, 2.515, 7.241], [3.755, 0.543, 7.73], [12.214, 2.021, 12.494], [0.012, 8.299, 12.174], [5.671, 13.18, 8.513]], "Se": [[3.837, 10.084, 14.514], [6.734, 3.071, 12.322], [3.773, 2.94, 14.524], [2.566, 2.185, 4.976], [1.095, 6.523, 5.436], [11.782, 6.135, 5.49], [11.628, 10.054, 11.014], [0.786, 10.563, 4.575], [12.358, 13.195, 14.556], [11.884, 4.909, 1.632], [10.366, 11.281, 2.842], [9.701, 13.18, 12.339], [3.916, 1.328, 10.88], [0.448, 3.035, 1.043], [0.546, 14.401, 2.4], [6.468, 6.497, 10.65], [9.179, 3.986, 9.835]], "Te": [[5.923, 6.62, 6.908], [11.772, 6.206, 11.867], [6.47, 6.82, 0.089], [2.637, 7.859, 11.173], [8.524, 7.318, 3.937], [5.433, 4.534, 3.191], [6.503, 0.671, 0.913], [12.499, 0.791, 9.131], [13.218, 2.539, 4.722], [11.109, 9.532, 7.162], [13.056, 12.716, 5.741], [0.726, 7.114, 0.069], [6.06, 10.05, 5.692], [11.709, 8.516, 0.308], [13.741, 6.874, 8.871], [0.528, 10.424, 8.498], [9.951, 2.158, 14.168], [8.823, 8.658, 12.587], [0.296, 10.949, 13.333], [2.395, 4.309, 8.484]]}}, "run_times": ["melt and quench on a learned NEP in LAMMPS, and an anneal on PET-MAD-S 1.6, 6 runs (100 atoms): 942 to 1,284 s each on 4 vCPUs (AMD EPYC, Intel Xeon).", "r²SCAN+rVV10 relaxation in VASP, 6 runs (100 atoms): 536 to 2,963 s each on 16 vCPUs (AMD EPYC, Intel Xeon).", "r²SCAN response to a field in VASP, with no result, 2 runs: 76 to 105 s each on 16 vCPUs (AMD EPYC, Intel Xeon).", "r²SCAN+rVV10 elastic constants in VASP, 6 runs (100 atoms): 945 to 1,601 s each on 16 vCPUs (AMD EPYC, Intel Xeon).", "HSE06 levels in VASP, 4 runs (100 atoms): 183 to 503 s each on 16 vCPUs (AMD EPYC, Intel Xeon).", "r²SCAN optical spectrum in VASP, 4 runs (100 atoms): 439 to 1,228 s each on 16 vCPUs (AMD EPYC, Intel Xeon).", "r²SCAN response to a field in VASP, 2 runs (100 atoms): 3,239 to 5,420 s each on 16 vCPUs (AMD EPYC, Intel Xeon).", "r²SCAN+rVV10 force constants in VASP (100 atoms): 636 s on 16 vCPUs (Intel Xeon)."]}